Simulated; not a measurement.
{"formula": "PbFeO4", "space_group": "P2/c", "property": "relaxed structure and formation energy", "method": {"name": "r²SCAN+U (U = 2.5 eV on Fe)", "program": "dft", "known_error": "On oxides and halides with a U in our tests, it missed measured formation enthalpies by 0.03 eV per atom and volumes by 1% on average. Its competing phases and elements may have used any of our builds. Put on one zero, their energies agreed within 0.13 meV per atom in nine of ten, but about one magnetic run in fifty ended in another state."}, "notes": ["A learned potential took the relaxation's first steps, and DFT finished it. No distortion of lower symmetry was looked for, except any that an order of spins or orbitals brings, so the crystal may be unstable against one.", "The values with spin–orbit coupling rest on a further run, with no atom moved and the spins started along c. All the others leave it out. In our tests on four compounds of Pb, formation energies lay 0.12 eV per atom below measured enthalpies on average without the coupling, and 0.03 below with it.", "The hull is built from a list of measured and predicted phases of these elements, in the same method. Most of those were relaxed by a learned potential and then loosely by DFT, which in a few left the potential's cell as it was.", "The energies of the metals with a U, and of O₂, F₂ and Cl₂, each have a shift that is fitted to measured formation enthalpies.", "A label such as O1 counts that element's sites, in the structure's order.", "The formation energy is relative to fcc Pb, Fe's fitted energy and O₂'s fitted energy.", "Its gap is called direct or indirect in the zone of the magnetic cell, which is twice as large as the crystal's primitive cell and folds its bands.", "In our tests on oxides, the gap in r²SCAN with a U missed measured ones by 0.5 eV on average, and was about as often too wide as too narrow.", "r²SCAN+U can choose the wrong magnetic order, or give one to a crystal that really has none."], "caution": "Some of these results are doubtful; see the notes after them.", "values": {"formation_energy_eV_per_atom": -1.124, "energy_above_hull_meV_per_atom": 117, "band_gap_eV": 0.53, "gap_is_direct": false, "least_direct_gap_eV": 0.57, "density_g_per_cm3": 7.84, "volume_Å3_per_atom": 11.54, "magnetic_order": "antiferromagnetic", "kind_of_order_is_decided_in_this_method": true, "net_moment_μB_per_formula_unit": 0.0, "formation_energy_with_spin_orbit_eV_per_atom": -1.081, "band_gap_with_spin_orbit_eV": 0.53, "dimensions_of_bonding": 3, "is_polar": false, "nearest_neighbours_Å": {"Fe–O": 1.85, "Pb–O": 2.14}, "neighbours": {"Pb": "6 O (2 at 2.14, 2 at 2.15 and 2 at 2.29 Å) [PbO₆ octahedron, angles 78 to 112°; 2 more O at 2.91 Å]", "Fe": "6 O (2 at 1.85, 2 at 1.88 and 2 at 2.08 Å) [FeO₆ octahedron, uneven bonds, angles 75 to 100°]", "O1": "1 Fe at 1.85 Å and 2 Pb at 2.14 and 2.29 Å", "O2": "2 Fe at 1.88 and 2.08 Å and 1 Pb at 2.15 Å"}, "shortest_distances_of_other_pairs_Å": {"Fe–Fe": 3.14, "Pb–Fe": 3.42, "Pb–Pb": 3.44}, "lowest_mixture_of_other_formulas": [{"formula": "PbO2", "space_group": "P4_2/mnm", "share_of_atoms": 0.5, "formation_energy_eV_per_atom": -1.063, "structure_is_from": "the Materials Project"}, {"formula": "Fe2O3", "space_group": "R-3c", "share_of_atoms": 0.417, "formation_energy_eV_per_atom": -1.703, "structure_is_from": "the Materials Project"}, {"formula": "O2", "share_of_atoms": 0.083}], "energy_above_that_mixture_meV_per_atom": 117}, "structure": {"cell": {"a": 4.767, "b": 5.547, "c": 5.28, "beta": 97.31}, "sites": [["Pb", "2e", 0, 0.1993, 0.25], ["Fe", "2f", 0.5, 0.6533, 0.25], ["O", "4g", 0.2493, 0.1151, 0.6063], ["O", "4g", 0.2832, 0.4159, 0.06]], "relaxed_in": "r²SCAN+U (U = 2.5 eV on Fe)", "before_relaxation": {"source": "a calculated one, made by putting other elements into a structure from the Materials Project or the Crystallography Open Database and relaxing it with the learned potential PET-OMat", "space_group": "P2/c", "cell": {"a": 4.822, "b": 5.691, "c": 5.326, "beta": 96.11}, "sites": [["Pb", "2e", 0, 0.1932, 0.25], ["Fe", "2f", 0.5, 0.6503, 0.25], ["O", "4g", 0.249, 0.117, 0.604], ["O", "4g", 0.2833, 0.4139, 0.058]]}}, "notes_on_the_results": {"notes": ["Through its 6 O, Pb shares edges with 2 Pb, and corners with 8 Fe. Through its 6 O, Fe shares edges with 2 Fe, and corners with 8 Pb.", "Another structure of this formula, one from Alexandria in space group I4_1md, lies 28 meV per atom above the crystal.", "In its magnetic order, a distortion strains the crystal by up to 0.4% and shifts atoms by up to 0.01 Å, which is averaged out in the structure that is given.", "Occupations of the d shells' natural orbitals, out of 1 for each spin, with U = 2.5 eV on Fe: Fe, majority 0.99 × 3, 0.98, 0.71 and minority 0.37, 0.28, 0.18, 0.14 × 2.", "The electrons with a U may settle in several states, and this is the lowest that a search found in this cell.", "Spin–orbit coupling changes the gap by at most a third, and on average narrows the direct gaps by under a third of the least one, so the bands are taken not to be inverted by it."]}, "run_times": {"relaxation_and_ground_state": ["r²SCAN+U single point, 20 runs: from 7 s (12 atoms, 60 k-points, spin-polarised) to 43 s (24 atoms, 144 k-points, spin-polarised) on 4 vCPUs, summing to 6.4 min.", "r²SCAN+U single point, 7 runs (24 atoms, spin-polarised): from 6 s (72 k-points, light settings) to 26 s (144 k-points) on 16 vCPUs, summing to 1.9 min.", "r²SCAN+U single point, 2 runs (spin-polarised): 3 s (24 atoms, 63 k-points, light settings) and 4 s (12 atoms, 660 k-points) on one H100 GPU.", "r²SCAN+U search for the lowest filling of the orbitals, 2 runs (spin-polarised, light settings): 6 s (12 atoms, 3×3×3 k-mesh) and 8 s (24 atoms, 12 k-points) on 4 vCPUs (AMD EPYC 9R45).", "r²SCAN+U relaxation, 4 runs (spin-polarised): from 22 s (12 atoms, 280 k-points, 8 steps) to 26 s (24 atoms, 72 k-points, 8 steps) on 16 vCPUs (AMD EPYC), summing to 96 s.", "r²SCAN+U relaxation (24 atoms, 72 k-points, spin-polarised, 7 steps): 5 s on one H100 GPU.", "r²SCAN+U relaxation (12 atoms, 126 k-points, spin-polarised, 7 steps): 55 s on 4 vCPUs (AMD EPYC).", "r²SCAN+U single point with band energies, 3 runs (24 atoms, 144 k-points, spin-polarised): from 35 s (bands at 30 k-points) to 67 s (bands at 31 k-points) on 16 vCPUs, summing to 2.4 min.", "r²SCAN+U single point with band energies (24 atoms, 48 k-points, bands at 15 k-points, spin-polarised): 21 s on 4 vCPUs (Intel Xeon 6975P-C).", "r²SCAN+U+SOC single point with band energies, 2 runs (24 atoms, 48 k-points): 5.3 min (bands at 15 k-points) and 16 min (with a search for the band edges over many further k-points) on 16 vCPUs.", "Together these used 7.8 vCPU-hours and 12 s of an H100."]}}